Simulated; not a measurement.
{"material": "amorphous MgAl₂O₄", "defect": "Si in place of Al", "method": "These results are calculated by density functional theory, in the hybrid HSE06 unless a key names another functional. The film is modelled by 6 periodic cells, with no surface, which were chosen from 8 for a low energy and a wide gap. First the learned potential PET-MAD-S 1.6 quenched them from the melt at about 60 K/ps, with springs to keep hot anions from pairing. r²SCAN then aged each by keeping whichever of over 100 local disturbances lowered it, and r²SCAN+rVV10 relaxed it to zero stress. Plain r²SCAN then relaxed its atoms once more. Each site is a random Al atom of a cell. The film only relaxes about the defect, and isn't melted or annealed with it, so an impurity that was there during growth may be bonded otherwise. Our plane-wave PAW DFT code relaxed each charge at fixed volume and spin, first in r²SCAN (500 eV) from distorted starts and from the neighbouring charges' structures, and then in HSE06 (450 eV) from the best of those, at the k-point (¼, ¼, ¼), with Γ too for the band edges. Spin–orbit coupling and zero-point motion are left out. Charged cells have Kumagai and Oba's correction, and vertical levels that of Gake et al., both in our own code, with the film's dielectric constants from perturbation theory in r²SCAN, at Γ in one to three of its cells.", "known_error": "In our tests, mostly on vacancies, H and main-group guests in oxides and nitrides, a site's thermodynamic level in HSE06 moved by 0.05 eV in VASP at the same structures (root mean square), by 0.2 in a cell four times as large, and by 0.2 with 60% more starts, which moved a mean of six sites by 0.1. Most hardly moved, and a few by 1 eV or more. Those starts moved HSE06's vertical levels by 0.4 eV, and formation energies in both HSE06 and r²SCAN by 0.2, apart from two sites in Si₃N₄. Where we compared them, HSE06's gaps of such cells lay from about 1.5 eV under measured ones (SiO₂ and AlN) to about 1 over (Nb₂O₅), so whether a level near an edge is in a real film's gap isn't settled.", "check_against_measurements": "In HSE06, eleven vertical levels in amorphous oxides were 0.9 eV from measured absorption, photoemission and detrapping energies (root mean square), which misses our bar of 0.6, though an absorption also has the attraction that these leave out. The error in a change was 1.2 eV, against 2.1 for predicting none. HSE06's thermodynamic levels in two silicate glasses failed against redox potentials in melts: under 80% of pairs were in order, and changes were worse than predicting none. A melt compensates each charge and these cells don't, and the errors follow the defect's charge, by about 1 eV for each unit.", "definitions": "A level is the Fermi level at which two relaxed charges are equal in energy, whatever barrier lies between them. A vertical level keeps the atoms of its first charge, and has no attraction between electron and hole. Each method's edges are its own highest filled and lowest empty levels of the same cell with nothing added. They can be tail states, and they and the film's own traps can lie on the miscoordinated atoms that a fast quench leaves. U is the level at which a charge gains an electron less that at which it loses one. It is given only at sites where every carrier is on or beside the defect, and the spin on the Si changes in both steps with no bond between anions made or broken, so its mean needn't be the difference of the mean levels. A carrier counts as spread if under about half of it lies in a sphere of 15 atoms' volume. So small a cell can't hold a shallow, hydrogen-like state. A state with no unpaired electron is spin-restricted. Each method has its own state of each charge, which is the lowest that it found, except that one with a spread carrier has to be 0.7 eV lower to count, and one with a carrier trapped elsewhere 0.5 eV. Charges that weren't tried can be lower, as the film itself can trap further carriers. A bond is any contact within 0.45 Å of the covalent radii's sum that no third atom bridges at over 80°. Formation energies have the Fermi level at the method's own valence edge, and exchange atoms with Si and fcc Al. They leave out what the glass itself gained, where undoing the defect shows a gain. If the Si held all the change, its formal valence would be the charge plus 3. An atom's spin or share is that in its Voronoi cell.", "charges_tried": ["+1", "0", "−1"], "site": "1 of 6", "place_angstrom": [2.53, 4.34, 1.5], "bonds_of_the_Al_that_was_there_in_r2scan": "O at 1.70, O at 1.75, O at 1.80, O at 1.80 Å", "the_host_cells_atoms_by_number_of_bonds_in_r2scan": {"Al": {"4": 15, "5": 14, "6": 1}, "Mg": {"4": 8, "5": 6, "6": 1}, "O": {"2": 1, "3": 34, "4": 25}}, "structure_before_relaxing_made_from_the_r2scan_host": {"lattice_angstrom": [[10.447, 0.019, -0.04], [0.021, 10.266, 0.181], [-0.04, 0.179, 10.483]], "positions_angstrom": {"Al1": [1.26, 9.81, 3.85], "Al2": [0.5, 5.47, 6.06], "Al3": [0.88, 9.59, 0.73], "Al4": [9.5, 1.02, 5.87], "Al5": [7.28, 7.59, 9.92], "Al6": [8.82, 6.41, 8.09], "Al7": [5.81, 3.59, 3.94], "Al8": [3.01, 1.25, 1.59], "Al9": [2.69, 9.31, 6.82], "Al10": [2.61, 4.46, 4.42], "Al11": [8.78, 2.96, 1.05], "Al12": [8.59, 1.31, 3.38], "Al13": [6.08, 1.05, 8.55], "Al14": [-0.02, 8.35, 6.32], "Al15": [10.11, 1.51, 8.99], "Al16": [6.67, 5.59, 6.21], "Al17": [4.44, 6.99, 9.82], "Al18": [10.18, 4.74, 2.85], "Al19": [4.85, 5.85, 2.76], "Al20": [2.59, 7.57, 1.63], "Al21": [6.97, 7.8, 2.28], "Al22": [10.04, 7.88, 3.13], "Al23": [8.16, 9.79, 7.99], "Al24": [4.93, 3.29, 6.98], "Al25": [8.31, 9.95, 0.69], "Al26": [6.52, 5.01, 0.51], "Al27": [3.02, 1.26, 8.93], "Al28": [1.56, 2.87, 6.96], "Al29": [5.95, 0.3, 2.87], "Mg30": [8.68, 3.75, 5.47], "Mg31": [3.55, 6.3, 6.71], "Mg32": [9.9, 6.55, 0.6], "Mg33": [7.75, 8.5, 5.01], "Mg34": [5.0, 9.57, 0.45], "Mg35": [0.29, 4.43, 9.39], "Mg36": [1.4, 7.34, 9.02], "Mg37": [5.56, 8.5, 7.25], "Mg38": [3.33, 4.59, 9.17], "Mg39": [4.09, 8.54, 4.29], "Mg40": [5.49, 2.54, 1.22], "Mg41": [0.75, 2.35, 4.04], "Mg42": [7.63, 3.83, 8.84], "Mg43": [6.4, 1.0, 5.35], "Mg44": [3.48, 1.31, 4.71], "O45": [8.1, 4.94, 7.19], "O46": [8.33, 7.61, 3.38], "O47": [6.29, 2.11, 3.04], "O48": [1.29, 7.9, 0.38], "O49": [3.16, 6.56, 8.63], "O50": [5.9, 4.55, 2.19], "O51": [6.51, 10.25, 7.29], "O52": [3.9, 7.97, 0.52], "O53": [0.26, 6.43, 2.46], "O54": [2.41, 2.96, 5.32], "O55": [3.41, 2.98, 7.92], "O56": [8.26, 8.09, 8.47], "O57": [1.31, 1.8, 8.44], "O58": [5.7, 8.05, 9.17], "O59": [10.15, 0.65, 4.17], "O60": [3.54, 2.92, 1.36], "O61": [8.13, 1.91, 5.16], "O62": [8.53, 8.11, 0.65], "O63": [0.98, 4.48, 7.48], "O64": [10.07, 4.85, 4.65], "O65": [2.24, 0.46, 0.18], "O66": [4.96, 10.26, 4.51], "O67": [8.47, 1.17, 1.51], "O68": [6.98, 4.56, 4.82], "O69": [6.47, 6.74, 0.97], "O70": [3.47, 0.06, 7.75], "O71": [7.61, 5.84, 9.54], "O72": [6.65, 9.45, 1.67], "O73": [9.95, 10.44, 10.28], "O74": [6.72, 7.32, 6.18], "O75": [9.02, 9.45, 6.33], "O76": [9.4, 4.67, 1.2], "O77": [1.54, 4.07, 2.99], "O78": [4.29, 4.69, 4.03], "O79": [7.11, 3.31, 0.3], "O80": [9.12, 1.01, 7.67], "O81": [9.45, 2.94, 2.91], "O82": [1.84, 4.65, 10.42], "O83": [4.72, 1.17, 9.65], "O84": [0.08, 2.43, 6.05], "O85": [3.9, 8.13, 6.25], "O86": [7.34, 0.18, 9.45], "O87": [1.24, 8.59, 7.5], "O88": [9.44, 2.98, 9.72], "O89": [2.2, 10.16, 5.4], "O90": [4.61, 0.6, 1.73], "O91": [6.28, 2.67, 7.94], "O92": [7.46, 10.18, 4.02], "O93": [10.21, 6.29, 9.2], "O94": [5.47, 7.4, 3.31], "O95": [2.14, 5.79, 5.45], "O96": [2.59, 8.63, 3.02], "O97": [5.09, 2.52, 5.4], "O98": [3.23, 5.92, 1.98], "O99": [0.41, 8.31, 4.65], "O100": [2.06, 1.15, 3.04], "O101": [4.9, 5.28, 10.12], "O102": [0.18, 9.35, 2.34], "O103": [5.09, 5.05, 6.88], "O104": [9.89, 6.76, 6.63], "Si105": [2.53, 4.34, 1.5]}}, "gap_in_hse06_ev": 5.34, "gap_in_r2scan_ev": 4.27, "levels": [{"charges": "+1/0", "above_valence_edge_in_hse06_ev": 5.25, "below_conduction_edge_in_hse06_ev": 0.09, "above_valence_edge_in_r2scan_ev": 4.36}, {"charges": "0/−1", "above_valence_edge_in_hse06_ev": 3.72, "below_conduction_edge_in_hse06_ev": 1.62, "above_valence_edge_in_r2scan_ev": 2.89}, {"charges": "+1/−1", "above_valence_edge_in_hse06_ev": 4.48, "below_conduction_edge_in_hse06_ev": 0.86, "above_valence_edge_in_r2scan_ev": 3.63}], "vertical_levels": [{"from_charge": "0", "to_charge": "+1", "above_valence_edge_in_hse06_ev": 2.81, "below_conduction_edge_in_hse06_ev": 2.53}, {"from_charge": "−1", "to_charge": "0", "above_valence_edge_in_hse06_ev": 1.62, "below_conduction_edge_in_hse06_ev": 3.72}], "u_by_charge_in_hse06_ev": {"0": -1.52}, "states_in_hse06": [{"charge": "+1", "unpaired_electrons": 0, "lowest_of_the_charges_tried_at_fermi_levels": "below 4.48 eV", "formation_energy_in_r2scan_ev": -1.16, "correction_included_in_hse06_ev": 0.27, "bonds_of_the_added_Si": "O at 1.59, O at 1.63, O at 1.67, O at 1.67 Å", "unpaired_electrons_tried_in_either_method": [0], "starts": {"HSE06": 1, "r²SCAN": 10}, "largest_force_ev_per_angstrom": 0.039}, {"charge": "0", "unpaired_electrons": 1, "carriers": "on or beside the defect", "formation_energy_in_r2scan_ev": 3.2, "bonds_of_the_added_Si": "O at 1.65, O at 1.69, O at 1.75, O at 1.77 Å", "atoms_with_most_spin": [{"atom": "Si105", "spin": 0.39}, {"atom": "O82", "spin": 0.13, "from_the_added_atom_angstrom": 1.6, "bonds": "Si at 1.65, Mg at 1.92, Mg at 1.92 Å"}, {"atom": "O77", "spin": 0.11, "from_the_added_atom_angstrom": 1.8, "bonds": "Si at 1.75, Al at 1.80, Al at 2.11, Mg at 2.14 Å"}], "other_minima": [{"uncorrected_energy_over_this_in_hse06_ev": -0.34, "unpaired_electrons": 1, "carriers": "some trapped elsewhere in the film"}], "unpaired_electrons_tried_in_either_method": [1], "starts": {"HSE06": 2, "r²SCAN": 17}, "largest_force_ev_per_angstrom": 0.019, "relaxed_positions_of_atoms_that_moved_over_0.15_angstrom": {"Al1": [1.19, 9.74, 3.73], "Al18": [9.98, 4.72, 2.84], "Al19": [4.68, 5.79, 2.74], "Al21": [6.74, 7.82, 2.37], "Al22": [9.9, 7.84, 2.99], "Al26": [6.78, 5.04, 0.71], "Al27": [2.95, 1.36, 8.84], "Mg32": [9.6, 6.37, 0.54], "Mg35": [0.44, 4.31, 9.29], "Mg38": [3.55, 4.63, 9.23], "Mg39": [3.92, 8.63, 4.29], "Mg40": [5.38, 2.8, 1.36], "Mg44": [3.45, 1.23, 4.97], "O46": [8.19, 7.64, 3.34], "O53": [0.06, 6.36, 2.34], "O57": [1.22, 2.08, 8.6], "O60": [3.3, 3.08, 1.4], "O70": [3.0, 0.59, 7.26], "O71": [7.73, 5.9, 9.63], "O76": [8.68, 4.77, 1.46], "O82": [1.98, 4.79, 10.34], "O83": [4.59, 0.83, 9.34], "O89": [2.24, 9.88, 5.18], "O90": [4.61, 0.85, 1.58], "O94": [5.24, 7.36, 3.29], "O96": [2.5, 8.58, 2.9], "O98": [3.04, 5.78, 1.92], "O99": [0.25, 8.24, 4.55], "O101": [5.1, 5.28, 10.18], "Si105": [2.16, 4.32, 1.47]}}, {"charge": "−1", "unpaired_electrons": 0, "carriers": "on or beside the defect", "lowest_of_the_charges_tried_at_fermi_levels": "above 4.48 eV", "formation_energy_in_r2scan_ev": 6.09, "correction_included_in_hse06_ev": 0.2, "bonds_of_the_added_Si": "O at 1.63, O at 1.72, O at 1.76 Å", "unpaired_electrons_tried_in_either_method": [0, 2], "starts": {"HSE06": 1, "r²SCAN": 32}, "largest_force_ev_per_angstrom": 0.019, "relaxed_positions_of_atoms_that_moved_over_0.15_angstrom": {"Al1": [1.25, 9.78, 3.7], "Al8": [2.94, 1.4, 1.32], "Al9": [2.61, 9.52, 6.79], "Al11": [8.62, 2.93, 1.08], "Al17": [4.52, 6.85, 9.86], "Al18": [9.97, 4.74, 2.9], "Al21": [6.81, 7.88, 2.33], "Al26": [6.79, 5.04, 0.74], "Al27": [2.98, 1.46, 9.03], "Al28": [1.72, 2.71, 6.99], "Al29": [5.94, 0.46, 2.76], "Mg32": [9.71, 6.42, 0.56], "Mg34": [4.81, 9.59, 0.45], "Mg35": [0.49, 4.22, 9.31], "Mg38": [3.42, 4.36, 9.48], "Mg39": [3.94, 8.69, 4.33], "Mg40": [5.22, 2.86, 1.19], "Mg42": [7.49, 3.88, 8.93], "O49": [3.16, 6.37, 8.77], "O50": [5.89, 4.65, 2.31], "O51": [6.6, 10.22, 7.18], "O53": [0.04, 6.37, 2.41], "O55": [3.4, 3.18, 7.83], "O57": [1.2, 2.24, 8.81], "O58": [5.73, 7.87, 9.09], "O60": [3.54, 2.4, -0.09], "O65": [2.23, 0.23, 0.14], "O70": [2.63, 0.83, 7.34], "O71": [7.72, 5.86, 9.64], "O76": [8.74, 4.77, 1.46], "O77": [1.47, 4.21, 3.04], "O78": [4.32, 4.82, 4.16], "O81": [9.54, 2.9, 2.79], "O82": [1.75, 4.65, 10.78], "O83": [4.56, 0.5, 9.09], "O84": [0.26, 2.25, 6.06], "O85": [3.9, 8.3, 6.47], "O88": [9.33, 3.07, 9.84], "O89": [2.33, 10.0, 5.14], "O90": [4.6, 0.85, 1.59], "O93": [10.29, 6.12, 9.24], "O94": [5.33, 7.48, 3.32], "O100": [2.03, 1.19, 2.84], "O101": [5.04, 5.2, 10.28], "Si105": [2.56, 4.26, 1.72]}}]}